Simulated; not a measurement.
{"formula": "Ba3CrS5", "space_group": "P6_3/mcm", "property": "electric field gradients and quadrupole couplings", "method": {"name": "r²SCAN", "program": "dft", "known_error": "In our tests on 74 crystals, none a known magnet or with a U, 83 quadrupole couplings lay typically 10% from the measured ones, but small ones can be far off, and in four salts with nearly degenerate d orbitals Fe's Mössbauer splittings were mostly 1.6 to 3 times too large."}, "notes": ["The gradients are for atoms at rest. Vzz is the tensor's principal value of largest size. A coupling is the size of eQVzz/h, for the isotope's tabulated quadrupole moment Q (Stone, IAEA, INDC(NDS)-0833, 2021). A site's number counts its element's sites in the structure's order.", "The gradients are those of the magnetic state, whose order, uneven filling of the orbitals or slight distortion can give a site a gradient or an asymmetry that the structure's symmetry forbids. Where it makes a site's atoms differ, the largest is given. An NQR line leaves out the hyperfine field of that order, which would split it.", "The remaining notes are on the crystal's structure and ground state.", "Without a U, r²SCAN can turn an insulating sulfide or selenide with moments into a metal, as r²SCAN did GaV₄S₈ in our tests, though most such metals had no gap in HSE06 either.", "r²SCAN can give a metal moments that are too large, or that the real one lacks, and can choose the wrong order."], "caution": "Some of these results are doubtful; see the notes after them.", "values": {"sites": {"Ba": {"Vzz_1e21_V_per_m2": -13.8, "asymmetry": 0.8, "isotope": "137Ba", "quadrupole_coupling_size_MHz": 78.7, "highest_NQR_line_MHz": 43.3}, "Cr": {"Vzz_1e21_V_per_m2": -0.64, "asymmetry": 0.0, "isotope": "53Cr", "quadrupole_coupling_size_MHz": 2.33, "highest_NQR_line_MHz": 1.17}, "S1": {"Vzz_1e21_V_per_m2": 13.6, "asymmetry": 0.0, "Vzz_axis": "along c (towards a neighbouring S)", "isotope": "33S", "quadrupole_coupling_size_MHz": 22.7, "highest_NQR_line_MHz": 11.4}, "S2": {"Vzz_1e21_V_per_m2": -7.95, "asymmetry": 0.15, "Vzz_axis": "at right angles to c", "isotope": "33S", "quadrupole_coupling_size_MHz": 13.3, "highest_NQR_line_MHz": 6.7}}}, "structure": {"cell": {"a": 9.222, "c": 6.099}, "sites": [["Ba", "6g", 0.3813, 0, 0.25], ["Cr", "2b", 0, 0, 0], ["S", "4d", "1/3", "2/3", 0], ["S", "6g", 0.7899, 0, 0.25]], "relaxed_in": "r²SCAN", "starting_structure": "a measured one from the Crystallography Open Database"}, "ground_state": {"method": "r²SCAN", "program": "dft", "energy_above_hull_meV_per_atom": 73, "magnetic_order": "ferrimagnetic"}, "notes_on_the_results": {"notes": ["By Löwdin's projections, S1's p orbital along the axis of Vzz holds 1.33 electrons, and the two across it 1.65 each on average; S2's p orbital along the axis of Vzz holds 1.67 electrons, and the two across it 1.54 each on average. These counts move charge from anions to cations, so they compare only between sites with like neighbours, and to about 0.03 electron. In our tests such counts followed large changes of a gradient, but not always those of about 10%.", "At Ba and Cr, a coarser mesh of k-points may change the gradient by up to a quarter, or by 0.04 × 10²¹ V/m² where it is small.", "The remaining notes are on the crystal's structure and ground state.", "The crystal's relaxation began in space group P6_3cm with 18 atoms in the primitive cell, and ended within 0.03 Å of the higher symmetry of space group P6_3/mcm."]}, "run_times": {"this_property": ["r²SCAN single point with electric field gradients, 2 runs (18 atoms, spin-polarised): 61 s (288 k-points) and 2.1 min (539 k-points) on 16 vCPUs.", "r²SCAN single point (18 atoms, 288 k-points, spin-polarised): 79 s on 16 vCPUs (AMD EPYC).", "Together these used 71 vCPU-minutes."]}}